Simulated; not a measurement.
{"formula": "AgCu3Se3", "space_group": "R-3", "property": "electric field gradients and quadrupole couplings", "method": {"name": "r²SCAN", "program": "dft", "known_error": "In our tests on 74 crystals, 83 quadrupole couplings of various elements lay typically 10% from the measured ones, and within 25% four times in five, though small ones can be far off."}, "notes": ["The gradients are for atoms at rest. Vzz is the tensor's principal value of largest size. A coupling is the size of eQVzz/h, for the isotope's tabulated quadrupole moment Q (Stone, IAEA, INDC(NDS)-0833, 2021)."], "caution": "Some of these results are doubtful; see the notes after them.", "values": {"sites": {"Ag": {"Vzz_1e21_V_per_m2": -0.58, "asymmetry": 0.0}, "Cu": {"Vzz_1e21_V_per_m2": -1.16, "asymmetry": 0.73, "Vzz_axis": "at 14° to its shortest bond (to Se)", "isotope": "63Cu", "quadrupole_coupling_size_MHz": 6.17, "highest_NQR_line_MHz": 3.35}, "Se": {"Vzz_1e21_V_per_m2": -7.46, "asymmetry": 0.41}}}, "structure": {"cell": {"a": 6.693, "c": 20.649}, "sites": [["Ag", "6c", 0, 0, 0.166], ["Cu", "18f", 0.0013, 0.34, 0.6317], ["Se", "18f", 0.0025, 0.3379, 0.0831]], "relaxed_in": "r²SCAN", "starting_structure": "a calculated one from the Alexandria database"}, "ground_state": {"method": "r²SCAN", "program": "dft", "energy_above_hull_meV_per_atom": 36, "magnetic_order": "none"}, "notes_on_the_results": {"notes": ["At Cu, a coarser mesh of k-points changes the gradient by 11%.", "By Löwdin's projections, Cu's d orbitals hold 9.72 electrons, and dxy + dx²−y² − (dxz + dyz)/2 − dz² is −0.01, with z along the axis of Vzz. These counts move charge from anions to cations, so they compare only between sites with like neighbours, and to about 0.03 electron. A positive imbalance makes Vzz more positive, but uneven p orbitals, which aren't counted, often outweigh it.", "At Ag and Se, a coarser mesh of k-points may change the gradient by up to a quarter, or by 0.04 × 10²¹ V/m² where it is small."]}, "run_times": {"this_property": ["r²SCAN single point with electric field gradients, 2 runs (14 atoms): 31 s (432 k-points) and 44 s (800 k-points) on 16 vCPUs (Intel Xeon).", "r²SCAN single point (14 atoms, 432 k-points): 37 s on 16 vCPUs (Intel Xeon).", "Together these used 30 vCPU-minutes."]}}